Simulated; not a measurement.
{"formula": "Nb2Co3Ir3", "space_group": "Amm2", "property": "magnetic ground state among collinear orders", "method": {"name": "r²SCAN", "program": "dft", "known_error": "On metals of V to Ni other than oxides and halides in our tests, it told rightly whether a magnet has a net moment or is an antiferromagnet in 82 of 96, made strong magnets' net moments 14% too large on average, and gave moments to 13 of 22 that have no magnetic order. Its competing phases and elements may have used any of our builds. Put on one zero, their energies agreed within 0.13 meV per atom in nine of ten, but about one magnetic run in fifty ended in another state."}, "notes": ["The moments are spins alone, and a site's is that within a sphere whose radius is about 0.4 of its atom's shortest bond.", "A label such as Nb1 counts that element's sites, in the structure's order.", "The values with spin–orbit coupling rest on a further run, with no atom moved and the spins started along c. All the others leave it out.", "r²SCAN puts the magnetic metals Cr, Fe and Co too low in energy beside many of their compounds, so one that has been made can seem unstable, most of all where that element is among its competing phases.", "Plain r²SCAN's moments in the antiferromagnetic metals that we tested were about right where the measured ones are large, but 1 to 2 μB too high where those are about 2 μB or less. Plain r²SCAN also gives moments, small or large, to many metals that have no magnetic order."], "caution": "Some of these results are doubtful; see the notes after them.", "structure": {"cell": {"a": 4.371, "b": 5.446, "c": 9.243}, "sites": [["Nb", "2a", 0, 0, 0], ["Nb", "2b", 0.5, 0, 0.3302], ["Co", "2a", 0, 0, 0.4964], ["Co", "4e", 0.5, 0.236, 0.5775], ["Ir", "2b", 0.5, 0, 0.8253], ["Ir", "4d", 0, 0.2432, 0.739]], "relaxed_in": "r²SCAN", "starting_structure": "a calculated one from the Open Quantum Materials Database"}, "values": {"magnetic_order": "antiferromagnetic", "kind_of_order_is_decided_in_this_method": true, "net_moment_μB_per_formula_unit": 0.0, "site_moments_μB": {"Nb1": [0.07, -0.07], "Nb2": [0.07, -0.07], "Co1": [1.48, -1.48], "Co2": [1.47, -1.47], "Ir1": [0.05, -0.05], "Ir2": [0.04, -0.04]}, "with_spin_orbit": {"sizes_of_spin_moments_μB": {"Co": 1.48}}, "without_it_on_the_same_k_points": {"sizes_of_spin_moments_μB": {"Co": 1.47}}, "list_of_orders": [{"order": "the ground state's order (spins opposed in none of the Co2–Co2 pairs at 2.56 Å, none of the Co1–Co2 pairs at 2.63 Å, none of the Co2–Co2 pairs at 2.88 Å and all at 4.64 Å)", "energy_meV_per_magnetic_atom": -25}, {"order": "spins opposed in none of the Co2–Co2 pairs at 2.56 Å, all of the Co1–Co2 pairs at 2.63 Å, none of the Co2–Co2 pairs at 2.88 Å and all at 4.64 Å", "energy_meV_per_magnetic_atom": -7.4}, {"order": "spins opposed in none of the Co2–Co2 pairs at 2.56 Å, none of the Co1–Co2 pairs at 2.63 Å, all of the Co2–Co2 pairs at 2.88 Å and half at 4.64 Å", "energy_meV_per_magnetic_atom": -7.1}, {"order": "parallel spins", "energy_meV_per_magnetic_atom": 0}, {"order": "spins opposed in all of the Co2–Co2 pairs at 2.56 Å, half of the Co1–Co2 pairs at 2.63 Å, none of the Co2–Co2 pairs at 2.88 Å and half at 4.64 Å", "energy_meV_per_magnetic_atom": 16.1}]}, "ground_state": {"method": "r²SCAN", "program": "dft", "energy_above_hull_meV_per_atom": 33}, "notes_on_the_results": {"notes": ["By their coarse meshes of k-points, the list's energies can be several meV off.", "Spins are parallel out to 4.37 Å, and opposed in all of the Co2–Co2 pairs at 4.62 Å and in all of the Co1–Co2 pairs at 4.67 Å.", "This is the lowest state found from 13 collinear starts. The list's distances and energies, per Co, are from rougher runs with fewer k-points, on the structure relaxed from parallel spins. With the two compared states relaxed and with the full k-points, this state lies 27 meV per Co below parallel spins. The list leaves out further states, from +22 up."]}}